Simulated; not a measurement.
{"formula": "MnFeGaO4", "space_group": "Imma", "property": "band gap and magnetic moments under pressure", "method": {"name": "r²SCAN+U (U = 1.7 eV on Mn and 2.5 eV on Fe), from cells of slightly less and more volume with the shape and atoms relaxed, at 0 K", "program": "dft", "known_error": "In our tests of r²SCAN on nine mostly stiff crystals without moments, the gap's dE/d ln V was on average 1.0 eV from the measured one and its dE/dP 7 meV per GPa, though a soft crystal's error per GPa can be many times that, and those tests say nothing of a magnet's slopes."}, "notes": ["The remaining notes are on the crystal's structure and ground state.", "In our tests on oxides, the gap in r²SCAN with a U missed measured ones by 0.5 eV on average, and was about as often too wide as too narrow.", "r²SCAN+U can choose the wrong magnetic order, or give one to a crystal that really has none."], "values": {"gap_slope_with_pressure_meV_per_GPa": -13.7, "gap_slope_with_log_volume_eV": 2.45, "least_direct_gap_slope_with_log_volume_eV": 2.45, "log_moment_slope_with_log_volume": 0.17, "hydrostatic_bulk_modulus_GPa": 179}, "structure": {"cell": {"a": 5.982, "b": 6.015, "c": 8.522}, "sites": [["Mn", "4e", 0, 0.25, 0.6237], ["Fe", "4a", 0, 0, 0], ["Ga", "4c", 0.25, 0.25, 0.25], ["O", "8h", 0, 0.029, 0.2392], ["O", "8i", 0.2278, 0.25, 0.0155]], "relaxed_in": "r²SCAN+U (U = 1.7 eV on Mn and 2.5 eV on Fe)", "starting_structure": "a calculated one from the Materials Project"}, "ground_state": {"method": "r²SCAN+U", "program": "dft", "energy_above_hull_meV_per_atom": 8, "band_gap_eV": 1.5, "magnetic_order": "ferrimagnetic"}, "notes_on_the_results": {"notes": ["With 2% less and more volume (steps of 0.02 in ln V), and the shape and atoms relaxed, in the same magnetic order, the pressure changes by +3.73 and −3.43 GPa, which is a bulk modulus of 179 GPa. Each 1% of volume changes a by 0.34%, b by 0.34% and c by 0.32%.", "The r²SCAN+U gap changes by −52 meV when squeezed and by +46 meV when stretched, so dE/d ln V is 2.45 eV and dE/dP is −13.7 meV per GPa.", "The gap stays direct, so the least direct gap has nearly the same slope.", "The integral of the spin density's size, which is 1.35 μB per atom, changes by −0.34% when squeezed and by +0.33% when stretched, so d ln m/d ln V is 0.17."]}, "run_times": {"this_property": ["r²SCAN+U relaxation in a fixed cell, 6 runs (14 atoms, 288 k-points, spin-polarised): from 15 s (1 step) to 33 s (4 steps) on 16 vCPUs (AMD EPYC), summing to 2.3 min.", "r²SCAN+U single point with band energies, 3 runs (14 atoms, 288 k-points, bands at 55 k-points, spin-polarised): 13 to 16 s each on 16 vCPUs (AMD EPYC), summing to 43 s.", "Together these used 48 vCPU-minutes."]}}